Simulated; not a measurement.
{"formula": "RhCu3Zn6", "space_group": "P2_1/m", "property": "electric field gradients and quadrupole couplings", "method": {"name": "r²SCAN", "program": "dft", "known_error": "In our tests on 74 crystals, 83 quadrupole couplings of various elements lay typically 10% from the measured ones, and within 25% four times in five, though small ones can be far off."}, "caution": "Some of these results are doubtful; see the notes after them.", "values": {"sites": null}, "structure": {"cell": {"a": 7.807, "b": 3.9, "c": 8.537, "beta": 96.07}, "sites": [["Rh", "2e", 0.0633, 0.25, 0.3899], ["Cu", "2e", 0.2514, 0.25, 0.0119], ["Cu", "2e", 0.4436, 0.25, 0.5954], ["Cu", "2e", 0.6548, 0.25, 0.1931], ["Zn", "2e", 0.1503, 0.25, 0.7021], ["Zn", "2e", 0.371, 0.25, 0.3036], ["Zn", "2e", 0.538, 0.25, 0.8984], ["Zn", "2e", 0.7511, 0.25, 0.4894], ["Zn", "2e", 0.843, 0.25, 0.7953], ["Zn", "2e", 0.9452, 0.25, 0.0958]], "relaxed_in": "r²SCAN", "starting_structure": "a calculated one from the Alexandria database"}, "ground_state": {"method": "r²SCAN", "program": "dft", "energy_above_hull_meV_per_atom": 45, "magnetic_order": "none"}, "notes_on_the_results": {"notes": ["The gradients are for atoms at rest. Vzz is the tensor's principal value of largest size, in 10²¹ V/m², and η its asymmetry. C_Q is the size of eQVzz/h, for ⁶³Cu, which has spin 3/2 and Q = −220 mb (Stone, IAEA, INDC(NDS)-0833, 2021). A site's number counts its element's sites in the structure's order. None is given as a value, since a gradient at Cu didn't settle.", "The gradient at Cu1 didn't settle, since its Vzz of about +0.57 changes by 0.18 on a coarser mesh of k-points.", "At Cu2, Vzz = +1.56 at 70° to its shortest bond (to Zn) and η = 0.05, so ⁶³Cu has C_Q = 8.31 MHz and its NQR line at 4.16 MHz.", "At Cu3, Vzz = +1.27 at 50° to its shortest bond (to Zn) and η = 0.06, so ⁶³Cu has C_Q = 6.78 MHz and its NQR line at 3.39 MHz. A coarser mesh of k-points changes it by 9%.", "By Löwdin's projections, Cu2's d orbitals hold 9.82 electrons, and dxy + dx²−y² − (dxz + dyz)/2 − dz² is −0.01, with z along the axis of Vzz; Cu3's d orbitals hold 9.83 electrons, and dxy + dx²−y² − (dxz + dyz)/2 − dz² is 0.00, with z along the axis of Vzz. These counts move charge from anions to cations, so they compare only between sites with like neighbours, and to about 0.03 electron. A positive imbalance makes Vzz more positive, but uneven p orbitals, which aren't counted, often outweigh it.", "Vzz at other sites: Rh +3.66, Zn1 +1.98, Zn2 −2.87, Zn3 +0.63, Zn4 +2.80, Zn5 +4.67, Zn6 −2.88. Vzz at Zn3 is unsure, since it changes much with the k-points.", "At another element's site that isn't called unsure, a coarser mesh of k-points may change the gradient by up to a quarter, or by 0.04 × 10²¹ V/m² where it is small.", "The remaining notes are on the crystal's structure and ground state.", "Started from a learned potential's guess instead, DFT relaxes the crystal into another form, with space group P2_1/m and 12.87 Å³ per atom, which is 21 meV per atom lower, and which the energy above the hull doesn't count."]}, "run_times": {"this_property": ["r²SCAN single point with electric field gradients, 2 runs (20 atoms): 62 s (336 k-points) and 97 s (720 k-points) on 16 vCPUs (Intel Xeon).", "r²SCAN single point (20 atoms, 360 k-points): 76 s on 16 vCPUs (Intel Xeon).", "Together these used 63 vCPU-minutes."]}}